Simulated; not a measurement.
{"film": "amorphous SnO₂", "guest": "Ag", "charge": "+1", "method": "Plane-wave PAW DFT in our DFT code, at Γ, in fixed periodic cells with one added atom of the guest. Many starts were proposed by a learned potential, and r²SCAN found every structure here, with a cutoff of 330 eV, coarse grids and a held total spin. Energies are single points at those structures, with a free spin and the program's search for lower electronic states, in r²SCAN, r²SCAN+rVV10 and PBEsol at 570 eV, and in HSE06 and DD-PBE0 at 510 eV. (The cutoffs are smooth, and the program's warnings quote their upper ends, 10% higher.) Another method may prefer another site, spin or path than r²SCAN's. DD-PBE0 is PBE0 with 1/ε∞ of exact exchange, here 0.23. A full shell with a wide gap was tested for a magnetic state only in r²SCAN. There is no spin–orbit coupling, and no thermal or zero-point term. A cell's highest filled and lowest empty Kohn–Sham levels are given where they lie at the guest, shifted for its images, which can put them outside the gap.", "cells": "The film is modelled by 6 periodic cells, with no surface, which were chosen from 8 for a low energy and a wide gap. First the learned potential PET-MAD-S 1.6 quenched them from the melt at a median rate of about 60 K/ps, with springs to keep hot anions from pairing. r²SCAN, in an earlier build of our DFT code, then aged each by keeping whichever of over 100 local disturbances lowered it, and r²SCAN+rVV10 relaxed it to zero stress. This record uses 2 of them.", "check_against_measurements": "This film and charge haven't been checked. In the method's main check, which it missed, singly charged ions' barriers in SiO₂ and As₂Se₃ were about a quarter too low. Six looser comparisons were from 56% too low to 31% too high, and four disputed or doubtful measurements were missed by factors of 2 to 9.", "known_errors": "Cells' barriers scatter by a median 21% of their mean. A missed chain leaves a barrier too high, and a missed site too low. Searched twice as hard from another seed, 11 barriers under 2.8 eV moved by a mean of 7% (37% at worst). Higher ones are usually too high: 11 moved by a mean of 12% (39% at worst), mostly downwards. The RPA, at r²SCAN's structures, differed from 113 full shells' barriers by a mean of 4%, and VASP's r²SCAN from 14 barriers by 1%. In cells four times as large, 9 barriers at charge +1 moved by a mean of 1.4%, and 3 other saddles weren't found again. Real films have rarer and deeper traps, and other defects, than a few small cells do.", "film_alone": {"atoms_in_a_cell": {"O": 70, "Sn": 35}, "density_g_per_cm3": 6.86, "r²SCAN_permittivity_at_Γ_as_a_median_of_three_cells": {"static": 14.66, "optical": 4.26}, "gap_at_Γ_eV": {"r²SCAN": 1.22, "r²SCAN+rVV10": 1.19, "PBEsol": 0.62, "HSE06": 2.26, "DD-PBE0": 2.8}}, "definitions": "A cell's barrier is the highest top on the lowest chain of hops found that takes the guest from its lowest site to a site at least 10 Å away, and counts from the lowest site. The search, in r²SCAN, pulled the guest from the low sites in many directions, ran elastic bands between some of them, converged the saddles that mattered, and relaxed to both sides of each. The other methods were run only at the first site and r²SCAN's one or two highest tops, so they can miss their own highest. It's that atom's own barrier, with no field and no other defect. The charge is the whole cell's, and the barrier has no correction for its images. The film's strain energy is that of its atoms as they stand, with the guest taken away, over the untouched film. Its lasting change compares the last site with the first, each emptied and relaxed. Two of the film's atoms count as bonded up to 0.33 Å over their covalent radii's sum, unless both are Si, Ge, B or P and they share two or more N, O or C neighbours. A bond is listed as broken or made only if their distance also changes by over 0.5 Å, and a metal's contacts with metals, Si or Ge aren't listed.", "this_charge's_mean_energy_over_the_stablest_at_mid-gap_eV": {"HSE06": 0.31}, "methods_spread_percent_of_r²SCAN's": 9, "methods_agree_on_the_cells'_order": true, "rates": {"about": "log₁₀ of the rate a second of such a move, from each method's mean barrier, with an assumed prefactor of 10¹³ a second, no field, and the film and the charge unchanged. An error of 0.2 eV is 1.5 powers of ten at 400 °C.", "100 °C": {"r²SCAN": -19.1, "r²SCAN+rVV10": -19.3, "PBEsol": -16.3, "HSE06": -18.2, "DD-PBE0": -18.5, "r²SCAN's_slowest_and_fastest_cells": [-21.7, -16.7]}, "400 °C": {"r²SCAN": -4.8, "r²SCAN+rVV10": -4.9, "PBEsol": -3.2, "HSE06": -4.3, "DD-PBE0": -4.4, "r²SCAN's_slowest_and_fastest_cells": [-6.2, -3.5]}}, "by_cell": {"cell 1": {"search": "235 pulls and 10 bands met 56 sites and 17 converged saddles, in 5,910 force calls, of which the last 3,693 gained little or nothing.", "r²SCAN": {"lowest_site": {"film's_bonds_changed": {"made": {"Sn–O": 1}}, "neighbours_Å": "O 2.13, O 2.17, O 2.45, O 2.56", "guest's_Bader_charge_e": 0.64, "cell's_moment_μB": 0, "highest_filled_level": {"over_the_film's_valence_edge_eV": -0.02, "share_on_the_guest": 0.43}, "film's_strain_energy_eV": 0.59}, "highest_top": {"distance_from_the_lowest_site_Å": 6.6, "film's_bonds_changed_since_then": {"broken": {"Sn–O": 3}, "made": {"Sn–O": 1}}, "guest's_Bader_charge_e": 0.57, "cell's_moment_μB": 0, "highest_filled_level": {"over_the_film's_valence_edge_eV": 0.15, "share_on_the_guest": 0.34}, "film's_strain_energy_eV": 1.59, "atoms_within_3.6_Å_of_the_guest_xyz": "O -2.03 0.53 0.44; O 1.82 -1.10 0.36; O -0.24 0.73 -2.10; Sn 1.66 -0.91 -1.73; O 0.75 1.66 2.03; Sn -1.22 2.11 1.38; O -0.93 -2.47 0.99; Sn 1.65 -0.20 2.33; Sn -2.53 -1.43 0.56; O -0.08 -1.84 -2.36; O 2.72 1.23 -0.36; O -0.11 -0.78 2.92; O -0.51 3.02 -0.33; O -2.85 -1.16 -1.44; Sn -1.62 -0.52 -2.96"}, "hops": [{"top_eV": 1.24, "neighbours_at_the_top_Å": "O 2.08, O 2.19, O 2.33", "next_site_eV": 0.53, "neighbours_there_Å": "O 2.19, O 2.34, O 2.38, O 2.60, O 2.63, O 2.65, O 2.66", "guest_moves_Å": 3.7, "film's_largest_move_Å": 0.8}, {"top_eV": 1.35, "neighbours_at_the_top_Å": "O 2.09, O 2.30, O 2.32, O 2.33, Sn 2.59, O 2.70", "next_site_eV": 1.09, "neighbours_there_Å": "O 2.05, O 2.07, O 2.37, O 2.46, Sn 2.55", "guest_moves_Å": 2.8, "film's_largest_move_Å": 0.4}, {"top_eV": 2.2, "next_site_eV": 1.15, "neighbours_there_Å": "O 2.12, O 2.34, O 2.44, O 2.48, Sn 2.58, O 2.59", "guest_moves_Å": 4.7, "film's_largest_move_Å": 0.7, "lesser_sites_passed": 2}, {"top_eV": 2.06, "next_site_eV": 1.78, "neighbours_there_Å": "O 2.08, O 2.19, O 2.36, O 2.42, Sn 2.54", "guest_moves_Å": 3.6, "film's_largest_move_Å": 0.7, "lesser_sites_passed": 2}], "film's_bonds_changed_at_the_end": {"broken": {"Sn–O": 3}, "made": {"Sn–O": 1}}, "lasting_change_in_the_film_eV": 0.0}}, "cell 2": {"search": "12 paths that a learned potential proposed, 275 pulls and 8 bands met 114 sites and 60 converged saddles, in 11,472 force calls, of which the last 3,693 gained little or nothing.", "r²SCAN": {"lowest_site": {"film's_bonds_changed": "none", "neighbours_Å": "O 2.16, O 2.20, O 2.43, O 2.59", "guest's_Bader_charge_e": 0.66, "cell's_moment_μB": 0, "highest_filled_level": {"over_the_film's_valence_edge_eV": 0.5, "share_on_the_guest": 0.49}, "film's_strain_energy_eV": 0.51, "atoms_within_3.6_Å_of_the_guest_xyz": "O 1.13 -0.95 -1.58; O -1.78 1.21 0.48; O 1.49 0.54 1.84; O 0.91 -2.04 1.30; O 0.17 1.92 -1.97; O 0.28 2.65 1.08; O -1.24 -0.28 2.64; O -2.31 -1.77 0.45; O -2.10 -0.12 -2.12; Sn -1.00 -2.18 1.96; Sn -1.14 2.90 -0.33; Sn -3.14 0.06 -0.32; Sn 1.99 0.72 -2.36; Sn 1.98 -2.43 -0.58; Sn 0.06 1.44 2.87; O 2.76 1.58 -0.72; Sn 2.49 -1.10 2.31"}, "highest_top": {"distance_from_the_lowest_site_Å": 11.6, "film's_bonds_changed_since_then": {"broken": {"Sn–O": 9}, "made": {"Sn–O": 5}}, "neighbours_Å": "O 2.04, O 2.20, O 2.26, O 2.40, O 2.59", "guest's_Bader_charge_e": 0.66, "cell's_moment_μB": 0, "highest_filled_level": {"over_the_film's_valence_edge_eV": 0.61, "share_on_the_guest": 0.49}, "film's_strain_energy_eV": 2.86, "atoms_within_3.6_Å_of_the_guest_xyz": "O 1.12 1.37 -1.00; O -2.20 -0.02 -0.04; O -0.58 -2.18 -0.21; O -0.46 0.60 2.28; O 1.27 -1.42 1.76; Sn -0.22 -1.73 -2.11; O 1.69 -1.07 -2.07; Sn -2.19 -0.52 1.84; Sn 1.51 2.75 0.39; O -0.44 3.07 0.92; Sn 1.37 0.19 3.06; Sn 2.88 0.70 -1.63; O 3.37 -0.40 0.04; O -1.09 -0.35 -3.21; O -1.90 1.95 -2.13; O 2.22 1.83 2.14"}, "hops": [{"top_eV": 1.28, "neighbours_at_the_top_Å": "O 2.13, O 2.23, O 2.38, O 2.66, O 2.70", "next_site_eV": 0.69, "neighbours_there_Å": "O 2.11, O 2.12, O 2.45, O 2.66, O 2.70", "guest_moves_Å": 3.0, "film's_largest_move_Å": 1.9, "lesser_sites_passed": 3}, {"top_eV": 2.35, "neighbours_at_the_top_Å": "O 2.00, O 2.11, O 2.33, Sn 2.50, O 2.59, Sn 2.75", "next_site_eV": 0.58, "neighbours_there_Å": "O 2.15, O 2.20, O 2.34, O 2.48, Sn 3.03", "guest_moves_Å": 4.8, "film's_largest_move_Å": 0.6}, {"top_eV": 2.27, "neighbours_at_the_top_Å": "O 2.06, O 2.15, O 2.20, O 2.44, Sn 2.54", "next_site_eV": 1.85, "neighbours_there_Å": "O 2.10, O 2.10, O 2.40, O 2.41, O 2.61, Sn 2.73", "guest_moves_Å": 4.5, "film's_largest_move_Å": 0.7, "lesser_sites_passed": 4}, {"top_eV": 2.24, "neighbours_at_the_top_Å": "O 2.20, O 2.29, O 2.33, O 2.36, O 2.40, O 2.63, Sn 2.70", "next_site_eV": 1.0, "neighbours_there_Å": "O 2.19, O 2.30, O 2.38, O 2.40, O 2.41, Sn 2.72", "guest_moves_Å": 3.4, "film's_largest_move_Å": 1.0}, {"neighbours_at_the_top_Å": "O 2.04, O 2.20, O 2.26, O 2.40, O 2.59", "next_site_eV": 2.14, "neighbours_there_Å": "O 2.18, O 2.18, O 2.29, O 2.41, O 2.42, O 2.63, Sn 2.80", "guest_moves_Å": 3.5, "film's_largest_move_Å": 0.6, "lesser_sites_passed": 1}], "film's_bonds_changed_at_the_end": {"broken": {"Sn–O": 8}, "made": {"Sn–O": 4}}, "lasting_change_in_the_film_eV": -0.27}}}, "run_times": ["further relaxations at one charge, in r²SCAN at the searches' cutoff, in our DFT code, 2 runs (106 atoms): 54 to 70 s each on one H100.", "a stretch of the search for hops, in r²SCAN at the searches' cutoff, in our DFT code, 3 runs (106 atoms): 335 to 682 s each on one H100.", "single points in r²SCAN, with the search for lower states, in our DFT code, 7 runs (105 to 106 atoms): 87 to 534 s each on 8 vCPUs (AMD EPYC 9755).", "single points in r²SCAN, then r²SCAN+rVV10, then PBEsol, with the search for lower states, in our DFT code, 5 runs (106 atoms): 206 to 277 s each on 8 vCPUs (AMD EPYC 9755).", "single points in HSE06, then DD-PBE0, with the search for lower states, in our DFT code, 5 runs (106 atoms): 29 to 48 s each on one H100.", "relaxations of the film with the guest taken out, in r²SCAN at the searches' cutoff, in our DFT code, 2 runs (105 atoms): 210 to 222 s each on 4 vCPUs (AMD EPYC 9755).", "searches for saddles and their ends with a learned potential, and not DFT, 2 runs (106 atoms): 325 to 366 s each on one shared H100.", "saddles from proposed paths, in r²SCAN at the searches' cutoff, in our DFT code (106 atoms): 250 s on one H100."]}